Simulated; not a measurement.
{"formula": "BiSnBS4", "space_group": "P2_1", "property": "band gap under pressure", "method": {"name": "r²SCAN+rVV10, from cells of slightly less and more volume with the shape and atoms relaxed, at 0 K", "program": "dft", "known_error": "In our tests of r²SCAN on nine mostly stiff crystals without moments, the gap's dE/d ln V was on average 1.0 eV from the measured one and its dE/dP 7 meV per GPa, though a soft crystal's error per GPa can be many times that."}, "notes": ["Its molecules, chains or layers are only weakly bound to one another, so the modulus, and any slope per GPa, is rough.", "The slopes leave out spin–orbit coupling, which can change them.", "The remaining notes are on the crystal's structure and ground state.", "Without spin–orbit coupling, the gap in r²SCAN+rVV10 of a compound of Pb, Bi or Po can be far wider than the real one, as it is in PbTe and Bi₂Te₃.", "With spin–orbit coupling a gap in r²SCAN+rVV10 is usually too narrow, so it needn't be nearer the real one than the gap without."], "structure": {"cell": {"a": 5.979, "b": 6.267, "c": 9.124, "beta": 107.63}, "sites": [["Bi", "2a", 0.1919, 0, 0.355], ["Sn", "2a", 0.2301, 0.0724, 0.9426], ["B", "2a", 0.3468, 0.4963, 0.3032], ["S", "2a", 0.0651, 0.4929, 0.3398], ["S", "2a", 0.0967, 0.4801, 0.9218], ["S", "2a", 0.4931, 0.251, 0.2826], ["S", "2a", 0.5035, 0.7403, 0.2988]], "relaxed_in": "r²SCAN+rVV10", "starting_structure": "a guess, made by putting other elements into another crystal's structure, and relaxing or resizing it with learned potentials"}, "values": {"gap_slope_with_pressure_meV_per_GPa": -161, "gap_slope_with_log_volume_eV": 3.56, "least_direct_gap_slope_with_log_volume_eV": 3.52, "hydrostatic_bulk_modulus_GPa": 22.0}, "ground_state": {"method": "r²SCAN+rVV10", "program": "dft", "energy_above_hull_meV_per_atom": 0, "band_gap_eV": 1.66, "band_gap_with_spin_orbit_eV": 1.48, "magnetic_order": "none"}, "notes_on_the_results": {"notes": ["With 2% less and more volume (steps of 0.02 in ln V), and the shape and atoms relaxed, the pressure changes by +0.48 and −0.41 GPa, which is a bulk modulus of 22.0 GPa. Each 1% of volume changes a by 0.45%, b by 0.18% and c by 0.36%, and the angles too.", "The r²SCAN+rVV10 gap changes by −73 meV when squeezed and by +70 meV when stretched, so dE/d ln V is 3.56 eV and dE/dP is −161.4 meV per GPa.", "The least direct gap changes by −72 meV when squeezed and by +69 meV when stretched, so its dE/d ln V is 3.52 eV and its dE/dP is −159.9 meV per GPa."]}, "run_times": {"this_property": ["r²SCAN+rVV10 relaxation in a fixed cell, 9 runs (14 atoms, 120 k-points): from 11 s (1 step) to 46 s (7 steps) on 16 vCPUs (AMD EPYC), summing to 4.4 min.", "r²SCAN+rVV10 single point with band energies, 3 runs (14 atoms, 30 k-points, bands at 53 k-points): 9 to 14 s each on 16 vCPUs (AMD EPYC), summing to 33 s.", "Together these used 79 vCPU-minutes."]}}